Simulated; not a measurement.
{"formula": "Na5Pr4Si4O16F", "space_group": "I-4", "property": "point defect", "of": {"defect": "N on O's site", "site": ["O", "8g", 0.0452, 0.1832, 0.22]}, "method": {"name": "r²SCAN supercell at one k-point, searched from several starting structures in PBEsol, relaxed in VASP, given its energies by single points in our DFT code, corrected for its size, and set against HSE06's band edges", "program": "VASP 6.6.1 for the supercells' structures, with our DFT code for their energies, our DFT code for the band edges and the permittivity, and pydefect 0.10.1 for the correction", "known_error": "Twenty-four acceptors' levels were 0.26 eV from measured ones on average, and mostly too deep; formation energies were 0.5 eV off for Schottky and Frenkel pairs, nearly all in halides, and a like calculation of neutral oxygen vacancies was 0.8 eV off. All those tests but the oxygen vacancies' had VASP's energies for the supercells, and not our DFT code's. The cells weren't relaxed again in our DFT code, which would usually change the energies only slightly. A capture's relaxation and emission peak are more sensitive to that."}, "notes": ["Aligned by the mean electrostatic potential, HSE06's valence-band top lies 0.78 eV below r²SCAN's, and its conduction-band bottom 0.15 eV above r²SCAN's, whose gap is 5.30 eV with the supercell's settings. The 4f electrons of Pr are held in the core, so any band edge, level or trapping that they would bring is left out. Unless it is said below, a deep level stays put while those edges move, so its depth changes by that edge's shift.", "The competing phases have Pr only as trivalent, so a real phase with another valence could raise the defect's least cost.", "Each charge's spin was chosen at a k-point that splits degenerate levels, and in PBEsol unless another came close there, so a higher one may be the true one. Only the nearest neighbours are listed, so longer bonds may be left out. HSE06 often makes so wide a gap too narrow, by a few tenths of an eV or, in the widest, by over 2 eV, so levels may lie further from one edge or both than is given, and one just inside the true gap may be missed. The edges' error also passes into the formation energies of charged states, and of those with a shallow or localised carrier.", "The remaining notes are on the crystal's structure and ground state.", "Pr is calculated as trivalent, with its 4f electrons held in the core, so their moment and levels are left out. Its PAW file is pslibrary's, regenerated with an added f projector that was set by agreement with VASP.", "Pr's filled 4f level can really lie above the anions' bands, and narrow the gap greatly.", "The gap in r²SCAN is usually too narrow, unless a real 4f level lies inside it."], "structure": {"cell": {"a": 12.019, "c": 5.495}, "sites": [["Na", "2a", 0, 0, 0], ["Na", "8g", 0.0885, 0.3947, 0.4839], ["Pr", "8g", 0.1177, 0.8155, 0.48], ["Si", "8g", 0.1008, 0.2478, 0.991], ["O", "8g", 0.0371, 0.2183, 0.7378], ["O", "8g", 0.0452, 0.1832, 0.22], ["O", "8g", 0.1052, 0.3825, 0.0333], ["O", "8g", 0.2018, 0.7715, 0.0493], ["F", "2b", 0, 0, 0.5]], "relaxed_in": "r²SCAN", "starting_structure": "a calculated one from the Materials Project"}, "values": {"host_band_gap_eV": 6.24, "stable_charges": [1, 0, -1], "transition_levels": [{"charges": "+1/0", "above_valence_band_eV": 1.47, "below_conduction_band_eV": 4.77}, {"charges": "0/-1", "above_valence_band_eV": 2.59, "below_conduction_band_eV": 3.65}], "formation_energy_with_fermi_level_at_valence_band_top_eV": {"+1": null, "0": 2.36, "-1": 4.95}, "formation_energy_with_fermi_level_in_mid_gap_eV": 1.83, "growth_for_these_energies": {"favours_the_defect": "most", "chemical_potentials_from_elements_at_0_K_eV": {"N": -1.03, "O": -4.26}, "in_equilibrium_with": ["N₂ gas at 1000 K and 1 bar", "solid NaF from the Materials Project", "solid Pr₂O₃ from the Materials Project", "solid NaSiON (structure by analogy)"]}, "unpaired_electrons": {"+1": null, "0": 1, "-1": 0}, "capture_of_a_carrier": {"charge_before": 0, "captures": "electron", "zero_phonon_line_eV": 3.65, "relaxation_energy_eV": null, "mean_phonon_energy_meV": null, "huang_rhys_factor": null, "classical_barrier_to_nonradiative_capture_eV": null, "emission_peak_if_radiative_eV": null, "emission_width_at_300_K_eV": null}}, "ground_state": {"method": "r²SCAN", "program": "our DFT code", "energy_above_hull_meV_per_atom": 0, "magnetic_order_without_4f_moments": "none"}, "notes_on_the_results": {"notes": ["Charges from +1 to −1 were calculated, in a supercell of 90 atoms whose images lie 11.8 Å apart. There, at one mean-value k-point, away from Γ, VASP relaxed twelve defect structures with PBEsol, and then, with r²SCAN, the best at each charge that the defect held. A relaxation stops, often at its first step in the second functional, once it is predicted to gain under 4 meV more in the first or 8 meV in the second, and that gain is counted. One that runs out of steps may have up to 50 meV left. The size correction (after Kumagai and Oba) uses a static permittivity of 10.5 to 16.8 by axis. Of three sites it is on the one that is lowest at a charge of −1, by 0.05 and 0.06 eV in PBEsol. Its other charges were started only there, and on another site its levels may differ. Of the four sites that O has, only three were calculated.", "The formation energies and levels are from single points in our DFT code with r²SCAN, at the same k-point, on the structures that VASP relaxed: the perfect cell's and the defect's at charges of +1, 0 and −1. The elements' energies are our DFT code's too, as the chemical potentials are. The structures, the spins, the orbitals that decide which states count and the relaxation that follows a capture are VASP's. So are r²SCAN's own gap and band edges above. Our DFT code holds the 4f electrons of Pr in the core too, with an f projector that was set by agreement with VASP.", "At a charge of −1, it has 1 Si at 1.65 Å, 2 Pr at 2.33 to 2.40 Å and 1 Na at 2.49 Å, where O had 1 Si at 1.62 Å, 2 Pr at 2.42 to 2.48 Å and 1 Na at 2.57 Å. At a charge of 0, with one unpaired electron and 76% of the atoms' spin on one N, it has 1 Si at 1.70 Å and 2 Pr at 2.49 to 2.53 Å, where O had 1 Si at 1.62 Å and 2 Pr at 2.42 to 2.48 Å. At a charge of +1, with two unpaired electrons and 72% of the atoms' spin on one N, it has 1 Si at 1.75 Å and 1 Pr at 2.58 Å, where O had 1 Si at 1.62 Å and 2 Pr at 2.42 to 2.48 Å (of which 1 Pr is now 2.73 Å away).", "At a charge of 0 the defect can capture an electron from the conduction-band bottom, which frees 3.65 eV. The energy that the atoms then give to phonons is too sensitive to the small forces that were left on the initial structure, so it isn't given, and nor is what follows from it. Any error in HSE06's gap passes into these energies.", "At a charge of +1 at least one starting structure didn't settle, or rearranged the whole cell, and is left out. A real Pr ion may take a hole itself, and turn tetravalent, so a state or level that has holes on other atoms may not be real.", "F₂, N₂ and O₂ are taken as no richer than at 1000 K and 1 bar, and all else is at 0 K. With the Fermi level less than 1.29 eV below the conduction-band bottom its energy is below zero, so it would form until it had pushed the Fermi level back.", "With two or more holes, this defect may have a lower structure than the search found, since the atoms around it can then bond or move in more ways than were tried. So the values that this is likeliest to change aren't given, and the others are for the structures that were found."]}, "run_times": {"this_property": ["Our DFT code, r²SCAN single point (30 atoms, 24 k-points): 25 s on 4 vCPUs (Intel Xeon).", "Our DFT code, HSE06 single point with band energies (30 atoms, 24 k-points, bands at 1 k-point): 79 s on 16 vCPUs (AMD EPYC).", "Our DFT code, r²SCAN single point with band energies (30 atoms, 81 k-points, bands at 4 k-points): 14 s on 16 vCPUs (Intel Xeon).", "Our DFT code, r²SCAN DFPT Γ-point phonons, permittivity and Born charges with their ground state (30 atoms, 24 k-points): 25 min on 16 vCPUs (Intel Xeon).", "pydefect, finite-size charge corrections, 14 runs: 1 to 3 s each on 4 vCPUs (AMD EPYC), summing to 33 s.", "Our DFT code, r²SCAN single point, 4 runs (90 atoms, 1 k-point): from 23 s to 53 s (spin-polarised) on 16 vCPUs (Intel Xeon), summing to 2.5 min.", "Its runs, timed or not, include those on the perfect crystal, and any on an element, but not those behind its hull of competing phases."]}}